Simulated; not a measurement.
{"formula": "SrPtGe3", "space_group": "I4mm", "property": "surface energy and work function", "of": {"face": "(0 0 1)", "terminations": ["half a plane of Sr, with Ge at 0.99 Å beneath it as cut", "half a plane of Sr, with Pt at 1.49 Å beneath it as cut"]}, "method": {"name": "r²SCAN on a slab", "program": "dft", "known_error": "In our r²SCAN tests, work functions were 0.2 eV too low on average and up to 0.7 (37 faces of 16 crystals), and five elements' mean surface energies within 21% of measurement; compounds' are untested."}, "notes": ["The surface stress is rough: in our test on one face of a metal, it went from 0.8 to 1.9 N/m with the mesh and the thickness.", "The cut leaves half of one plane on each side, and a face that ends in a whole plane can have very different values.", "The cut breaks 29.6 Sr–Ge (3.33 to 3.44 Å), 12.3 Sr–Pt (3.52 to 3.59 Å) and 4.9 Pt–Ge (2.48 Å) bonds per nm², for the two new faces together.", "The slab's two sides differ, so its energy and stress are their means, and any pair of numbers is in the order of the terminations.", "The slab is bare and stoichiometric. A learned potential (PET-OMat) chose its cut and starting positions, from which r²SCAN relaxed it, with its middle held. A reconstruction may have been missed, and no other thickness was tried.", "The values leave out spin–orbit coupling."], "structure": {"cell": {"a": 4.504, "c": 10.152}, "sites": [["Sr", "2a", 0, 0, 0], ["Pt", "2a", 0, 0, 0.3534], ["Ge", "2a", 0, 0, 0.5973], ["Ge", "4b", 0, 0.5, 0.244]], "relaxed_in": "r²SCAN", "starting_structure": "a calculated one from the Materials Project", "slab": {"atoms": 30, "thickness_A": 15.2, "surface_cell": {"a": 6.37, "b": 6.37, "gamma": 90.0}}}, "values": {"mean_surface_energy_J_per_m2": 1.07, "work_function_eV": [2.66, 2.02], "mean_tensile_surface_stress_averaged_over_directions_N_per_m": 0.0, "outer_atoms_move_out_from_slab_middle_A": [{"Sr": -0.21}, {"Sr": -0.37}]}, "ground_state": {"method": "r²SCAN", "program": "dft", "energy_above_hull_meV_per_atom": 0, "magnetic_order": "none"}, "notes_on_the_results": {"notes": ["Another cut of this face gives 1.13 J/m², as the mean of its two sides."]}, "run_times": {"this_property": ["The learned potential PET-OMat, first guess at the structure, which DFT may not use (5 atoms): 6 s on 4 vCPUs (AMD EPYC).", "The learned potential PET-OMat, screening and relaxations of candidate slabs, 3 runs (at most 112 atoms): from 31 s (1 face) to 2.9 min (12 faces) on 16 vCPUs (AMD EPYC), summing to 3.9 min.", "r²SCAN relaxation in a fixed cell, 5 runs (cell with vacuum): from 12 s (15 atoms, 64 k-points, 4 steps) to 2.1 min (40 atoms, 35 k-points, 4 steps) on 16 vCPUs (AMD EPYC), summing to 4.7 min.", "r²SCAN single point, 7 runs: from 31 s (5 atoms, 2,088 k-points) to 3.0 min (40 atoms, 70 k-points, cell with vacuum) on 16 vCPUs (AMD EPYC), summing to 8.5 min.", "r²SCAN single point, 3 runs: from 43 s (15 atoms, 144 k-points, cell with vacuum) to 2.0 min (5 atoms, 2,304 k-points) on 4 vCPUs, summing to 4.3 min.", "Together these used 4.9 vCPU-hours.", "These runs were for 5 cuts of its faces together."]}}